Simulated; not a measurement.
{"formula": "GaAlO3", "space_group": "Pna2_1", "property": "band gap", "method": {"name": "HSE06, without phonons or spin–orbit coupling, but for the values that name the coupling", "program": "dft"}, "structure": {"cell": {"a": 4.94, "b": 8.513, "c": 9.063}, "sites": [["Ga", "4a", 0.1811, 0.1495, 0], ["Ga", "4a", 0.1848, 0.8421, 0.1862], ["Al", "4a", 0.1787, 0.4659, 0.2016], ["Al", "4a", 0.1888, 0.1576, 0.4093], ["O", "4a", 0.0175, 0.6793, 0.0592], ["O", "4a", 0.0301, 0.3359, 0.0597], ["O", "4a", 0.0372, 0.0126, 0.5605], ["O", "4a", 0.1491, 0.8308, 0.8223], ["O", "4a", 0.1511, 0.5073, 0.7909], ["O", "4a", 0.1685, 0.155, 0.7954]], "relaxed_in": "r²SCAN", "starting_structure": "a calculated one from the Materials Project"}, "values": {"band_gap_eV": 5.29, "gap_type": "direct", "valence_top_at": "Γ", "conduction_bottom_at": "Γ", "least_direct_gap_eV": 5.29, "band_gap_with_spin_orbit_eV": 5.29}, "measured": ["Measured on AlGaO3 (alloy, R-3c): band gap 6.45 eV (film, XPS energy-loss onset)."], "ground_state": {"method": "r²SCAN", "program": "dft", "energy_above_hull_meV_per_atom": 30, "band_gap_eV": 4.17, "magnetic_order": "none"}, "notes_on_the_results": {"notes": ["Spin–orbit coupling doesn't change the gap in r²SCAN on this structure, and so is taken not to change HSE06's."], "on_the_method": {"known_error": "In our tests on crystals other than halides to which it gave 4 to 6 eV, HSE06 missed 14 measured band gaps by 0.4 eV on average, nearly always too narrow, and 28 edges of absorption by as much, either way."}}, "run_times": {"this_property": ["HSE06 single point with band energies (40 atoms, 16 k-points, bands at 5 k-points): 99 s on 16 vCPUs (Intel Xeon).", "r²SCAN+SOC single point with band energies (40 atoms, 24 k-points, with a search for the band edges over many further k-points): 3.0 min on 16 vCPUs (AMD EPYC).", "Together these used 74 vCPU-minutes.", "Of these, the runs added for a study of the band edges with spin–orbit coupling (methods run: r²SCAN+SOC) used 48 vCPU-minutes.", "A calculation may also rest on runs that weren't added for it."]}}